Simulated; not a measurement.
{"property": "adsorption energy", "adsorbate": "SiH2Cl2", "adsorbate_name": "dichlorosilane", "adsorbate_formula": "H2Cl2Si", "surface": "TiN(111), with a full layer of F in the places of the next N", "series": ["Adsorption of the chlorosilanes on TiN(111), with a full layer of F in the places of the next N, changing the number of Cl", "Adsorption of SiH2Cl2 on TiN(111), changing how the surface is ended"], "definition": "The energy of the slab with one adsorbate, less those of the relaxed clean slab and the free adsorbate, so that a negative one means binding. It has no zero-point, thermal or spin–orbit term.", "method": "Plane-wave PAW DFT, with a dipole correction and Gaussian smearing of 0.2 eV, extrapolated to none. r²SCAN+rVV10 relaxed the slabs at a cutoff of 570 eV with a shifted 2×2 mesh, and their energies are single points with a shifted 3×3 mesh. rev-vdW-DF2 and vdW-DF2 each relaxed the lowest structure and its references again, with no search of its own (so a looser form may be lower in it) and with the slab scaled to its own lattice, at 510 eV (570 for vdW-DF2). The free adsorbate is in a box, at Γ with 0.01 eV of smearing. The DFT code's cutoffs are the middle of a smooth edge, and its single points have its search for lower electronic states. The slab's runs have no spin.", "slab": "The slab was cut from the bulk crystal, with 7 atomic layers, of which 4 are Ti. The lowest 3 are held at the bulk's places. A held layer of O covers its back. Its cell has 48 Ti, 36 N, 12 F and 12 O, and one adsorbate on one side, which is 1.08 per nm².", "search": "The learned potential PET-MAD with D3 and another learned potential proposed poses from 208 starts and 48 further moves. DFT took a few steps in 10 trials, and went on to relax 4. The search was for the whole molecule, and didn't look for its reactions, whose products may lie much lower. Starts were put in contact, so a barrier may lie between the gas and a structure here.", "known_errors": "This sort of face wasn't checked against measurements. On others r²SCAN+rVV10 mostly bound small adsorbates too strongly, with mean errors of 23% for atoms, radicals and CO on bare metals, 31% for other molecules there and 41% on bare conducting compounds. Against the RPA on its own structures, on Cu, Ru, Mo and TiN, r²SCAN+rVV10 bound molecules more strongly by 0.42 eV on average (44%, in 38 cases), and atoms and radicals by 0.45 eV (12%, in 17). rev-vdW-DF2 did so by 21% and 13%. In 70 random cases, two searches that were at least as thorough as this one differed by over 0.05 eV in five (by up to 1.2 eV, or about 50%), and in a sixth only one of them found a minimum with the molecule whole. So a lower structure is missed in a few per cent or more. In 25 cases, 1.3 to 2 times the area moved the energy by 0.02 eV on average (1%), and 0.19 at most. On ten metallic faces two more held layers moved CO's and O's energies by 0.06 eV on average (2%), and by 0.13 at most.", "notes": ["The full, ordered layer is an idealised ending."], "adsorption_energy_eV": {"r²SCAN+rVV10": -0.32, "rev-vdW-DF2": -0.27, "vdW-DF2": -0.32}, "agreement": "The 3 functionals agree on the sign. They span 0.05 eV, or 16% of r²SCAN+rVV10's value.", "in_r²SCAN+rVV10": {"geometry": {"about": "A bond here is a distance within 0.4 Å of the sum of two covalent radii, or 0.3 Å with H.", "binding": "No atom of it is within bonding distance of the surface, and it has no ordinary hydrogen bond.", "pair_that_comes_nearest_to_a_bond_ang": {"adsorbate Cl to surface Ti": 4.08}, "height_of_its_lowest_Cl_over_the_outermost_F_ang": 2.83, "its_most_changed_bonds_free_and_adsorbed_ang": {"Si–Cl": [[2.04, 2.042], [2.04, 2.042]], "Si–H": [[1.473, 1.473], [1.473, 1.473]]}, "largest_move_in_the_slab_but_for_H_ang": {"F": 0.01}, "shortest_distance_to_its_periodic_images_ang": 7.57}, "parts_of_the_energy_eV": {"straining_the_slab": 0.0, "straining_the_adsorbate": 0.0, "joining_the_two_in_those_shapes": -0.32}, "rVV10's_term_within_the_whole_eV": -0.25, "bader_charges_e": {"net_on_the_adsorbate's_atoms": 0.02}, "dipole_of_the_free_adsorbate_debye": 1.12, "work_function_clean_and_covered_eV": [4.33, 4.19], "d_band_centre_of_the_clean_site_from_the_fermi_level_eV": {"Ti": 0.68}, "vibrations": {"about": "Harmonic and unscaled. The slab is fixed. Modes against the surface are rough, and those under 100 cm⁻¹ aren't listed.", "free_per_cm": [2277, 2264, 956, 874, 713, 596, 584, 522, 186], "adsorbed_per_cm": [2278, 2264, 959, 865, 708, 602, 576, 520, 188], "change_of_zero_point_energy_on_adsorption_eV": 0.01}, "structure": {"about": "In Å, from the slab's nearest atom, with z along the outward normal.", "cell_ang": [[10.347, 0.0, 0.0], [-5.174, 8.961, 0.0], [0.0, 0.0, 30.0]], "adsorbate": ["Si 0.17 0.31 3.20", "H 0.31 0.57 4.64", "H 0.75 1.39 2.38", "Cl -1.82 0.15 2.77", "Cl 1.13 -1.44 2.77"], "nearest_atoms_of_the_slab": ["F 0.00 0.00 0.00", "F 0.00 2.95 -0.04", "F 2.55 1.48 -0.04", "F 2.58 -1.52 -0.14", "F -2.61 1.48 -0.13", "F -2.63 -1.52 -0.05", "F 0.00 -3.03 -0.05", "Ti 0.83 1.45 -1.31", "Ti -1.69 -0.07 -1.30", "Ti 0.78 -1.50 -1.30"]}}, "as_the_other_functionals_relaxed_it": {"rev-vdW-DF2": {"lattice_longer_by_percent": 0.1, "distance_from_its_Cl_to_Ti_ang": 4.21}, "vdW-DF2": {"lattice_longer_by_percent": 2.5, "distance_from_its_Cl_to_Ti_ang": 4.2}}, "orbital_levels_from_the_vacuum_eV": {"about": "An empty level within 1.2 eV of the vacuum is left out.", "r²SCAN+rVV10": {"free_adsorbate": {"highest_filled": -8.08}}}, "runs_below": "They are those on the slab with its adsorbate, and any that ran out of memory. The references' had like inputs, and are left out with their warnings. The first steps were stopped after six on purpose, which the DFT code can call a failure.", "run_times": ["relaxations with a learned potential, and not DFT (113 atoms): 13 s on one shared H100.", "search for poses with the learned potential PET-MAD-S 1.6.0 and D3 (113 atoms): 583 s on 16 vCPUs (Intel Xeon).", "r²SCAN+rVV10 first steps from several poses in the DFT code, 3 runs (113 atoms): 518 to 729 s each on 8 vCPUs (AMD EPYC, Intel Xeon).", "r²SCAN+rVV10 relaxation, 4 runs (113 atoms): 79 to 420 s each on 8 vCPUs (AMD EPYC, Intel Xeon).", "r²SCAN+rVV10 forces at displaced structures, for vibrations, in the DFT code (113 atoms): 4,110 s on 8 vCPUs (Intel Xeon).", "run in the DFT code that needed more memory, 2 runs: 804 to 920 s each on 8 vCPUs (AMD EPYC, Intel Xeon).", "r²SCAN+rVV10 single point (113 atoms): 701 s on 16 vCPUs (Intel Xeon).", "r²SCAN+rVV10 single point, 3 runs (113 atoms): 633 to 767 s each on 8 vCPUs (Intel Xeon).", "rev-vdW-DF2 relaxation (113 atoms): 381 s on 8 vCPUs (Intel Xeon).", "rev-vdW-DF2 single point (113 atoms): 134 s on 8 vCPUs (Intel Xeon).", "vdW-DF2 relaxation (113 atoms): 444 s on 8 vCPUs (Intel Xeon).", "vdW-DF2 single point (113 atoms): 135 s on 8 vCPUs (AMD EPYC)."]}